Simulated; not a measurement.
{"formula": "TiW", "space_group": "Pbcm", "property": "relaxed structure and formation energy", "method": {"name": "r²SCAN", "program": "dft", "known_error": "On alloys and other crystals with few anions or none in our tests, it missed measured formation enthalpies by 0.05 eV per atom and volumes by 1.5% on average. Its competing phases and elements may have used any of our builds. Put on one zero, their energies agreed within 0.13 meV per atom in nine of ten, but about one magnetic run in fifty ended in another state."}, "notes": ["A learned potential took the relaxation's first steps, and DFT finished it. No distortion of lower symmetry was looked for, except any that an order of spins or orbitals brings, so the crystal may be unstable against one.", "The values with spin–orbit coupling rest on a further run, with no atom moved. All the others leave it out.", "The hull is built from a list of measured and predicted phases of these elements, in the same method. Most of those were relaxed by a learned potential and then loosely by DFT, which in a few left the potential's cell as it was.", "In our tests the cohesive energies of 22 transition metals missed by 0.4 eV per atom on average, and a compound carries its elements' errors in proportion.", "The states at the Fermi level are averaged over about 0.1 eV.", "A label such as Ti1 counts that element's sites, in the structure's order.", "The formation energy is relative to ω-Ti (lower in r²SCAN than its usual form) and bcc W."], "values": {"formation_energy_eV_per_atom": 0.019, "energy_above_hull_meV_per_atom": 73, "cohesive_energy_eV_per_atom": 6.31, "band_gap_eV": 0.0, "states_at_fermi_level_per_eV_per_atom": 1.25, "unenhanced_sommerfeld_coefficient_mJ_per_K2_per_mol_of_atoms": 2.94, "density_g_per_cm3": 11.89, "volume_Å3_per_atom": 16.18, "magnetic_order": "none", "formation_energy_with_spin_orbit_eV_per_atom": 0.028, "band_gap_with_spin_orbit_eV": 0.0, "states_at_fermi_level_with_spin_orbit_per_eV_per_atom": 1.21, "dimensions_of_bonding": 3, "is_polar": false, "nearest_neighbours_Å": {"W–W": 2.64, "Ti–W": 2.71}, "neighbours": {"Ti1": "7 W (5 at 2.72 to 2.80 and 2 at 3.14 Å) and 7 Ti at 2.83 to 3.38 Å", "Ti2": "7 W (5 at 2.71 to 2.82 and 2 at 3.18 Å) and 7 Ti at 2.82 to 3.38 Å", "Ti3": "6 W (2 at 2.71 to 2.73 and 4 at 3.16 to 3.20 Å) and 8 Ti (6 at 2.82 to 2.84 and 2 at 3.21 Å)", "W1": "6 W (2 at 2.64 to 2.68 and 4 at 3.18 to 3.30 Å) and 8 Ti (6 at 2.71 to 2.78 and 2 at 3.16 to 3.20 Å)", "W2": "9 W (5 at 2.64 to 2.76 and 4 at 3.16 to 3.20 Å) and 5 Ti (3 at 2.71 to 2.75 and 2 at 3.14 Å)", "W3": "7 W (5 at 2.68 to 2.78 and 2 at 3.16 to 3.20 Å) and 7 Ti (3 at 2.73 to 2.82 and 4 at 3.18 Å)"}, "lowest_mixture_of_other_formulas": [{"formula": "TiW4", "space_group": "R-3m", "share_of_atoms": 0.625, "formation_energy_eV_per_atom": -0.085, "structure_is_from": "our own calculations"}, {"formula": "Ti", "share_of_atoms": 0.375}], "energy_above_that_mixture_meV_per_atom": 73}, "structure": {"cell": {"a": 6.36, "b": 13.491, "c": 4.525}, "sites": [["Ti", "4d", 0.1105, 0.166, 0.25], ["Ti", "4d", 0.3586, 0.6663, 0.25], ["Ti", "4d", 0.378, 0.3345, 0.25], ["W", "4d", 0.1257, 0.8392, 0.25], ["W", "4d", 0.1237, 0.4954, 0.25], ["W", "4d", 0.3733, 0.9996, 0.25]], "relaxed_in": "r²SCAN", "before_relaxation": {"source": "a calculated one from the Open Quantum Materials Database", "space_group": "Pbcm", "cell": {"a": 6.358, "b": 13.571, "c": 4.531}, "sites": [["Ti", "4d", 0.1163, 0.1661, 0.25], ["Ti", "4d", 0.3571, 0.6668, 0.25], ["Ti", "4d", 0.3817, 0.3328, 0.25], ["W", "4d", 0.1222, 0.8379, 0.25], ["W", "4d", 0.1246, 0.4958, 0.25], ["W", "4d", 0.3745, 0.9994, 0.25]]}}, "notes_on_the_results": {"notes": ["Another structure of this formula, one from OQMD in space group Cmmm, lies 27 meV per atom below the crystal. That structure has a formation energy of −0.008 eV per atom and 16.0 Å³ per atom, and is listed with 10 atoms in its primitive cell. On its own mesh of k-points, that structure's gap is zero in r²SCAN.", "No lower state came from starting with parallel or opposed spins. The first, coarse run had moments, which died in the relaxation."]}, "run_times": {"relaxation_and_ground_state": ["The learned potential PET-MAD, first guess at the structure, which DFT may not use (24 atoms): 17 s on 4 vCPUs (AMD EPYC).", "r²SCAN single point, 4 runs (24 atoms): from 39 s (96 k-points, light settings) to 74 s (24 k-points, spin-polarised) on 4 vCPUs (Intel Xeon), summing to 3.6 min.", "r²SCAN single point, 30 runs: from 15 s (24 atoms, 80 k-points, spin-polarised, light settings) to 2.4 min (48 atoms, 48 k-points, spin-polarised, light settings) on 16 vCPUs, summing to 28 min.", "r²SCAN relaxation, 3 runs (24 atoms): from 40 s (240 k-points, 5 steps) to 4.5 min (96 k-points, spin-polarised, 10 steps) on 16 vCPUs, summing to 7.2 min.", "r²SCAN single point with band energies (24 atoms, 120 k-points, bands at 138 k-points): 27 s on 16 vCPUs (AMD EPYC).", "r²SCAN single point with density of states (24 atoms, 64 k-points, 512-point k-mesh for the density of states): 19 s on 16 vCPUs (AMD EPYC).", "r²SCAN+SOC single point with density of states (24 atoms, 64 k-points, 512-point k-mesh for the density of states): 1.9 min on 16 vCPUs (Intel Xeon).", "Together these used 10 vCPU-hours."]}}